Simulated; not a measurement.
{"formula": "LiTlMn2Cl6", "space_group": "C2/c", "property": "Bader charges", "method": {"name": "r²SCAN+U+rVV10 (U = 1.7 eV on Mn), with Bader's analysis of the density", "program": "our DFT code", "known_error": "In our tests on over 100 crystals, our DFT code's and VASP's mean charges of an element differed by 0.01 e in the median, and by about 0.3 e at most, in perchlorates, where our DFT code's match a calculation with all the electrons."}, "notes": ["A Bader charge is not an oxidation state: in a salt it's usually smaller, and in an alloy it also counts how the atoms share the space.", "Our own script averages the atoms' charges, and gives any maximum of the density on a bond between two like atoms of a non-metal or metalloid to those atoms.", "The values leave out spin–orbit coupling.", "The remaining notes are on the crystal's structure and ground state.", "In our tests on five chlorides and bromides, the gap in r²SCAN with a U was up to 1.5 eV too narrow.", "With spin–orbit coupling a gap in r²SCAN+U+rVV10 is usually too narrow, so it needn't be nearer the real one than the gap without.", "r²SCAN+U+rVV10 can choose the wrong magnetic order, or give one to a crystal that really has none."], "caution": "The crystal's structure or ground state is in some doubt; see the notes after the results.", "values": {"mean_charges_e": {"Li": 0.9, "Tl": 0.76, "Mn": 1.43, "Cl": -0.75}, "mean_basin_volumes_Å3": {"Li": 3.6, "Tl": 30.4, "Mn": 14.3, "Cl": 34.4}}, "structure": {"cell": {"a": 13.253, "b": 11.876, "c": 7.495, "beta": 112.15}, "sites": [["Li", "4e", 0, 0.1769, 0.25], ["Tl", "4e", 0, 0.8402, 0.25], ["Mn", "8f", 0.186, 0.4343, 0.6946], ["Cl", "8f", 0.1231, 0.2703, 0.5139], ["Cl", "8f", 0.1216, 0.057, 0.1672], ["Cl", "8f", 0.13, 0.4138, 0.9658]], "relaxed_in": "r²SCAN+U+rVV10 (U = 1.7 eV on Mn)", "starting_structure": "a calculated one from the Alexandria database"}, "ground_state": {"method": "r²SCAN+U+rVV10", "program": "our DFT code", "energy_above_hull_meV_per_atom": 102, "magnetic_order": "antiferromagnetic"}, "notes_on_the_results": {"notes": ["The remaining notes are on the crystal's structure and ground state.", "The crystal's relaxation moved far from the starting structure."]}, "run_times": {"this_property": ["Our DFT code, r²SCAN+U+rVV10 single point with Bader charges (20 atoms, 75 k-points, spin-polarised): 79 s on 16 vCPUs (Intel Xeon)."]}}